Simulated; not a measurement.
{"formula": "Eu3S4", "space_group": "I-43d", "property": "relaxed structure and ground state", "method": {"name": "optB88-vdW", "program": "VASP 6.6.1", "in_general": "The crystal is relaxed with density functional theory in VASP, a plane-wave PAW code, using optB88-vdW, a nonlocal van der Waals functional, with spin. DFT starts from a learned potential's guess (PET-MAD or PET-OMat) where that lies near the starting structure, and from the starting structure too where the guess goes far. A few collinear magnetic orders are tried wherever a moment survives, and the relaxation keeps the starting symmetry unless such an order lowers it. All this is at 0 K, for perfectly ordered crystals, without zero-point energy, spin–orbit coupling or a Hubbard U. VASP gives the energies, forces and stresses, and our own optimiser moves the atoms and the cell, with the stress corrected for the finite cutoff.", "caveats": ["The ground state's runs didn't search the filling of the open d or f shell, so a state of lower energy, perhaps with a gap, may have been missed."]}, "caution": "Some of these results are doubtful; see the notes after them.", "values": {"volume_Å3_per_atom": 22.4, "density_g_per_cm3": 6.19, "formation_energy_eV_per_atom": -2.141, "band_gap_eV": 0.0, "magnetic_order": "ferromagnetic", "net_spin_moment_μB_per_formula_unit": 19.0, "largest_atomic_spin_moment_μB": 6.44}, "structure": {"cell": {"a": 8.559}, "sites": [["Eu", "12a", 0.375, 0, 0.25], ["S", "16c", 0.0726, 0.0726, 0.0726]], "relaxed_in": "optB88-vdW", "starting_structure": "a measured one from the Crystallography Open Database", "before_relaxation": {"space_group": "I-43d", "cell": {"a": 8.527}, "sites": [["Eu", "12a", 0.375, 0, 0.25], ["S", "16c", 0.0721, 0.0721, 0.0721]]}}, "measured": ["Measured at an unlisted temperature: a = 8.527 Å (Palazzi and Jaulmes, Materials Research Bulletin 13, 1153, 1978; COD 1525042). The relaxed volume is 1.1% larger. In the measured cell, the relaxed fractional coordinates put every atom within 0.01 Å of its measured place."], "notes_on_the_results": {"notes": ["Relaxed Eu₃S₄: space group I-43d, 14 atoms in the primitive cell, 22.40 Å³ per atom, 6.19 g/cm³", "Neighbours: Eu has 8 S (4 at 2.87 and 4 at 3.06 Å). S has 6 Eu (3 at 2.87 and 3 at 3.06 Å).", "Formation energy: −2.141 eV per atom, from bcc Eu (space group Im-3m, antiferromagnetic in optB88-vdW) and orthorhombic S₈ (space group Fddd).", "Magnetism: ferromagnetic, with a net moment of 19.00 μB per formula unit (μ₀M = 1.412 T). The pairs that S bridges at over 140° are Eu–S–Eu at 5.86 Å (162°). The moments within atomic spheres, whose radii are about 0.4 of each atom's shortest bond and so grow with it, are Eu 6.44, S −0.17 μB.", "This is the lowest state found from 13 collinear starts. On the structure relaxed from parallel spins, rougher runs with fewer k-points give the states these energies in meV per Eu, by the share of Eu–Eu pairs that are opposed: parallel, 0; half at 4.00 Å, half at 4.78 Å and half at 5.86 Å, +54; half at 4.00 Å, all at 4.78 Å and half at 5.86 Å, +54; 2/3 at 4.00 Å, none at 4.78 Å and 2/3 at 5.86 Å, +55. With each relaxed and with the full k-points, the best other state lies 54 meV per Eu higher. The list leaves out further states, from +58 up.", "Band gap (optB88-vdW): none, as the valence and conduction bands overlap, by at least 0.12 eV. The density of states at the Fermi level, averaged over about 0.1 eV, is 1.48 per eV per atom. Its spin polarisation is 100%, in favour of the majority spin. It is a half-metal: the minority spin has a gap of 2.87 eV, with the Fermi level 0.49 eV above the gap's lower edge. But optB88-vdW puts europium's filled 4f states too high, which often closes a gap, and makes what is said of the two spins unreliable. The electrons here nearly fill whole bands, so the real crystal may well be a semiconductor."], "on_the_method": {"caveats": ["The density of states at the Fermi level, averaged over about 0.1 eV, is 1.48 per eV per atom. Its spin polarisation is 100%, in favour of the majority spin. It is a half-metal: the minority spin has a gap of 2.87 eV, with the Fermi level 0.49 eV above the gap's lower edge. But optB88-vdW puts europium's filled 4f states too high, which often closes a gap, and makes what is said of the two spins unreliable."]}}, "run_times": {"this_calculation": ["VASP, optB88-vdW single point, 17 runs (14 atoms, spin-polarised): from 67 s (3×3×3 k-mesh, light settings) to 29 min (6×6×6 k-mesh) on 16 vCPUs, summing to 81 min.", "VASP, optB88-vdW single point, 2 runs (28 atoms, spin-polarised, light settings): 27 min (54 k-points) and 3.5 h (64 k-points) on 32 vCPUs (AMD EPYC).", "The learned potential PET-OMat, finite-difference Hessian to precondition DFT's relaxation, 2 runs (14 atoms): 10 to 14 s each on 4 vCPUs (AMD EPYC).", "VASP, optB88-vdW relaxation, 2 runs (14 atoms, spin-polarised, 3 steps): 6.0 min (4×4×4 k-mesh) and 93 min (6×6×6 k-mesh) on 16 vCPUs.", "VASP, optB88-vdW single point with band energies (14 atoms, 6×6×6 k-mesh, bands at 41 k-points, spin-polarised): 77 min on 16 vCPUs (AMD EPYC).", "Together these used 195 vCPU-hours."]}}